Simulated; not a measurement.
{"formula": "Sc6C2O", "space_group": "Pnnm", "property": "orbital make-up of the electronic states", "method": {"name": "r²SCAN, with Löwdin's projections of the states", "program": "our DFT code", "known_error": "In our tests on 61 crystals, our DFT code and VASP agreed within 0.05 eV on a centre and 1 point on a share nine times in ten, but another choice of orbitals often changes a share by 10 to 60% of itself, and typically moves a centre by 0.1 eV, or by 0.3 for an early metal's d and 0.7 for a metal's p."}, "notes": ["Our DFT code projects the states on free atoms' orbitals, made orthogonal by Löwdin's method, and our own script averages over energy, so counts and shares are approximate.", "A shell's centre is the mean energy of the middle 80% of its filled states, over all its element's atoms, and its marks are the means around their 10% and 90% points. Its count includes its share of the bonds, so a formally empty shell has one too.", "What a shell has below the lowest energy that is counted, as in the 2s bands of N, O and F, is left out, so its count can be short.", "Energies are from the Fermi level, and states are counted down to −12 eV. A shell may have gaps between its marks, so its centre is a mean and needn't be a level. Weight in a distant band can pull a mark far out, and the centre too.", "Densities of states are of both spins, and are converged to about 5%, except beside narrow peaks and in dips. Those at the Fermi level are averaged over about 0.1 eV, so beside a steep edge they take in its tail.", "The rest of the states lies in shells that aren't named, such as most elements' outer s, or in no orbital, as between the atoms. Most metals' empty p shells aren't projected on, so their neighbours' counts and shares take in part of that weight.", "The d shell of Sc is wide enough to take in part of the neighbours' states, so its weight in the filled states and at the Fermi level can be too high."], "caution": "The crystal's structure or ground state is in some doubt; see the notes after the results.", "values": {"filled_shells": {"Sc 3d": {"electrons_per_atom": 1.8, "centre_eV": -1.8, "lower_mark_eV": -6.3, "upper_mark_eV": -0.2}, "C 2p": {"electrons_per_atom": 3.5, "centre_eV": -2.63, "lower_mark_eV": -3.6, "upper_mark_eV": -1.6}, "O 2p": {"electrons_per_atom": 5.0, "centre_eV": -6.23, "lower_mark_eV": -6.3, "upper_mark_eV": -5.4}}, "states_at_the_fermi_level_per_eV_per_atom": 0.53, "mean_states_per_eV_per_atom_in_ranges_from_the_fermi_level": {"−1.5 to 0 eV": 0.56, "−0.3 to 0 eV": 0.61, "0 to 0.3 eV": 0.54, "0 to 1.5 eV": 0.71}, "shares_at_the_fermi_level_percent": {"Sc 3d": 83, "C 2p": 5, "O 2p": 1, "the rest": 12}, "states_at_the_fermi_level_per_eV_per_atom_of_its_element": {"Sc 3d": 0.65, "C 2p": 0.12, "O 2p": 0.034}}, "structure": {"cell": {"a": 5.407, "b": 5.612, "c": 9.73}, "sites": [["Sc", "4g", 0.227, 0.1622, 0], ["Sc", "8h", 0.2452, 0.6666, 0.1644], ["C", "4e", 0, 0, 0.1744], ["O", "2c", 0, 0.5, 0]], "relaxed_in": "r²SCAN", "starting_structure": "a calculated one from the Alexandria database"}, "ground_state": {"method": "r²SCAN", "program": "our DFT code", "energy_above_hull_meV_per_atom": 87, "magnetic_order": "ferromagnetic", "kind_of_order_is_decided_in_this_method": false}, "notes_on_the_results": {"notes": ["Within 1.5 eV of the Fermi level the density of states, per eV and atom and averaged over about 0.1 eV, is highest (0.90) at −0.55 eV. Within 1.5 eV of the Fermi level it is lowest (0.16) at the lower end of that range.", "The remaining notes are on the crystal's structure and ground state.", "Another structure of this formula, one from Alexandria in space group C2/m, lies 57 meV per atom below the crystal.", "The magnetic order is undecided, since the lowest states are too close to rank with confidence. DFT often gives a metal weak moments that the real one lacks, so this one's may not be real."]}, "run_times": {"this_property": ["Our DFT code, r²SCAN single point with density of states (18 atoms, 196 k-points, 1,008-point k-mesh for the density of states, spin-polarised): 1.9 min on 16 vCPUs (Intel Xeon)."]}}